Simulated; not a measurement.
{"formula": "Sr2YSbO6", "space_group": "P2_1/c", "property": "point defect", "of": {"defect": "La on Sr's site"}, "method": {"name": "HSE06 supercell at one k-point, with the atoms held where r²SCAN left them after a search in PBEsol, and corrected for its size", "program": "VASP 6.6.1, with our DFT code for the band gap and the permittivities, and pydefect 0.10.1 for the correction"}, "notes": ["Charges from +1 to −1 were calculated, in a supercell of 80 atoms whose images lie 11.6 Å apart. There, at one mean-value k-point, away from Γ, VASP relaxed eleven defect structures with PBEsol, and then, with r²SCAN, the best at each charge that the defect held. A relaxation stops, often at its first step in the second functional, once it is predicted to gain under 4 meV more in the first or 8 meV in the second, and that gain is counted. One that runs out of steps may have up to 50 meV left. The size correction (after Kumagai and Oba) uses a static permittivity of 15.4 to 17.5 by axis.", "Where La has a partly filled d or f shell, its levels are less sure, since its structures and spins come from semilocal functionals, and a hybrid too can misplace such a shell.", "This La has its usual valence at a charge of +1, so at −1 the last electrons may be trapped on the host's atoms beside it. Only the nearest neighbours are listed, so longer bonds may be left out.", "The remaining notes are on the crystal's structure and ground state.", "The gap in r²SCAN is typically 20 to 30% too narrow, by our tests."], "caution": "Some of these results are doubtful; see the notes after them.", "structure": {"cell": {"a": 5.814, "b": 5.865, "c": 10.07, "beta": 125.03}, "sites": [["Sr", "4e", 0.2583, 0.0328, 0.7505], ["Y", "2a", 0, 0, 0], ["Sb", "2d", 0.5, 0, 0.5], ["O", "4e", 0.1893, 0.0201, 0.2651], ["O", "4e", 0.2683, 0.7008, 0.039], ["O", "4e", 0.3438, 0.228, 0.0414]], "relaxed_in": "r²SCAN", "starting_structure": "a calculated one from the Materials Project"}, "values": {"host_band_gap_eV": 5.77, "stable_charges": null, "transition_levels": [{"charges": "+1/-1", "above_valence_band_eV": null, "below_conduction_band_eV": null}]}, "ground_state": {"method": "r²SCAN", "program": "our DFT code", "energy_above_hull_meV_per_atom": 0, "magnetic_order": "none"}, "notes_on_the_results": {"notes": ["VASP then ran HSE06 on three of the defect's structures and on the perfect cell, with the atoms held. Those are the states that were stable in r²SCAN or might become so, with any other spin that lay lowest in PBEsol but that neither of the two could hold, and the hybrid hasn't tested any other charge. The valence-band top is the perfect cell's highest level, moved by r²SCAN's step from its k-point to the true top, and the gap of 5.8 eV is HSE06's by our DFT code. These values leave out spin–orbit coupling, which hardly changes the ground state's gap.", "As the Fermi level rises through the gap, the defect's charge seems to go from +1 to −1. (+1/−1) isn't settled: at a charge of 0, the study in r²SCAN, with self-interaction taken out, traps its electron, and the hybrid binds it less than that study does, and by under 0.6 eV if at all, on a structure from that study. Whatever that state's energy, the charges +1 and −1 cross 4.86 eV above the valence-band top and 0.91 eV below the conduction-band bottom, so the donor level is at least that deep. The charge of −1 may not be stable at all, since the state at a charge of 0 may lie lower.", "Counting from the valence-band top, the study from r²SCAN's energies, in the same gap, has (+1/0) at 4.63 eV; (0/−1) unsettled at 5.18 eV. That study's energy at a charge of 0 isn't plain r²SCAN's, whose self-interaction tends to spread a carrier. The trapped electron's energy is taken from its orbital, as calculated in the same structure without that carrier. Not all of that study's levels are settled.", "At a charge of +1, it has 8 O at 2.44 to 2.86 Å, where Sr had 8 O at 2.53 to 2.93 Å. At a charge of −1, it has 8 O at 2.29 to 2.93 Å, where Sr had 8 O at 2.53 to 2.93 Å.", "With self-interaction taken out, the study in r²SCAN traps an electron 1.14 eV from the conduction-band bottom, at a charge of 0. Methods can differ by half an eV or more on such a carrier, even on one structure.", "These further numbers aren't settled. A state at a charge of 0 isn't counted, since a carrier is bound less than in r²SCAN with its self-interaction taken out. If it is counted, then by HSE06's own states, at +1, 0 and −1, the metastable (+1/0) lies 0.52 eV below the conduction-band bottom.", "HSE06 often makes so wide a gap too narrow, by a few tenths of an eV or, in the widest, by over 2 eV, so levels may lie further from one edge or both than is given, and one just inside the true gap may be missed.", "The remaining notes are on the crystal's structure and ground state.", "Learned potentials relaxed some other structures of this formula and put them higher, and DFT didn't calculate them, so one may still be lower."], "on_the_method": {"known_error": "Twenty donors' levels were 0.13 eV from measured ones on average, but the eight deeper than 0.1 eV were 0.3 off and the worst 1.2."}}, "run_times": {"this_property": ["Our DFT code, r²SCAN single point (20 atoms, 36 k-points): 12 s on 4 vCPUs (AMD EPYC).", "Our DFT code, HSE06 single point with band energies (20 atoms, 24 k-points, bands at 4 k-points): 97 s on 16 vCPUs (AMD EPYC).", "Our DFT code, r²SCAN single point with band energies (20 atoms, 64 k-points, bands at 4 k-points): 16 s on 4 vCPUs (AMD EPYC).", "Our DFT code, r²SCAN DFPT Γ-point phonons, permittivity and Born charges with their ground state (20 atoms, 36 k-points, further k-points of its own for the field's response): 40 s on 16 vCPUs (AMD EPYC).", "pydefect, finite-size charge corrections, 18 runs: 2 to 3 s each on 4 vCPUs, summing to 49 s.", "Its runs, timed or not, include those on the perfect crystal, and the semilocal search for the defect's structures."]}}